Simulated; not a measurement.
{"formula": "CaCuAgSi2", "space_group": "I-4m2", "property": "relaxed structure and formation energy", "method": {"name": "r²SCAN", "program": "dft", "known_error": "On alloys and other crystals with few anions or none in our tests, it missed measured formation enthalpies by 0.05 eV per atom and volumes by 1.5% on average. Its competing phases and elements may have used any of our builds. Put on one zero, their energies agreed within 0.13 meV per atom in nine of ten, but about one magnetic run in fifty ended in another state."}, "notes": ["A learned potential took the relaxation's first steps, and DFT finished it. No distortion of lower symmetry was looked for, except any that an order of spins or orbitals brings, so the crystal may be unstable against one.", "The hull is built from a list of measured and predicted phases of these elements, in the same method. Most of those were relaxed by a learned potential and then loosely by DFT, which in a few left the potential's cell as it was.", "In our tests the cohesive energies of 22 transition metals missed by 0.4 eV per atom on average, and a compound carries its elements' errors in proportion.", "The states at the Fermi level are averaged over about 0.1 eV.", "The formation energy is relative to fcc Ca, fcc Cu, fcc Ag and diamond Si.", "Our list of phases has no other structure of this formula, so none was compared."], "structure": {"cell": {"a": 4.147, "c": 10.228}, "sites": [["Ca", "2a", 0, 0, 0], ["Cu", "2c", 0, 0.5, 0.25], ["Ag", "2d", 0, 0.5, 0.75], ["Si", "4e", 0, 0, 0.3869]], "relaxed_in": "r²SCAN", "before_relaxation": {"source": "a calculated one from the Open Quantum Materials Database", "space_group": "I-4m2", "cell": {"a": 4.161, "c": 10.289}, "sites": [["Ca", "2a", 0, 0, 0], ["Cu", "2c", 0, 0.5, 0.25], ["Ag", "2d", 0, 0.5, 0.75], ["Si", "4e", 0, 0, 0.3875]]}}, "values": {"formation_energy_eV_per_atom": -0.33, "energy_above_hull_meV_per_atom": 41, "cohesive_energy_eV_per_atom": 3.97, "band_gap_eV": 0.0, "states_at_fermi_level_per_eV_per_atom": 0.26, "unenhanced_sommerfeld_coefficient_mJ_per_K2_per_mol_of_atoms": 0.62, "density_g_per_cm3": 5.05, "volume_Å3_per_atom": 17.59, "magnetic_order": "none", "dimensions_of_bonding": 3, "is_polar": false, "nearest_neighbours_Å": {"Si–Si": 2.31, "Ag–Si": 2.5, "Cu–Si": 2.5, "Ca–Si": 3.15}, "neighbours": {"Ca": "8 Si at 3.15 Å, 4 Cu at 3.29 Å and 4 Ag at 3.29 Å", "Cu": "4 Si at 2.50 Å, 4 Ag at 2.93 Å and 4 Ca at 3.29 Å", "Ag": "4 Si at 2.50 Å, 4 Cu at 2.93 Å and 4 Ca at 3.29 Å", "Si": "1 Si at 2.31 Å, 2 Cu at 2.50 Å, 2 Ag at 2.50 Å and 4 Ca at 3.15 Å"}, "lowest_mixture_of_other_formulas": [{"formula": "Ca2CuSi3", "space_group": "Fmmm", "share_of_atoms": 0.4, "formation_energy_eV_per_atom": -0.568, "structure_is_by_analogy": true}, {"formula": "CaCu2Si2", "space_group": "I4/mmm", "share_of_atoms": 0.333, "formation_energy_eV_per_atom": -0.432, "structure_is_from": "the Materials Project"}, {"formula": "Ag", "share_of_atoms": 0.2}, {"formula": "Si", "share_of_atoms": 0.067}], "energy_above_that_mixture_meV_per_atom": 41}, "notes_on_the_results": {"notes": ["No lower state came from starting with parallel spins."]}, "run_times": {"relaxation_and_ground_state": ["The learned potential PET-MAD, first guess at the structure, which DFT may not use (5 atoms): 11 s on 4 vCPUs (AMD EPYC).", "r²SCAN single point, 5 runs (5 atoms): from 7 s (400 k-points, light settings) to 12 s (972 k-points) on 4 vCPUs (AMD EPYC), summing to 47 s.", "r²SCAN relaxation (5 atoms, 512 k-points, 4 steps): 14 s on 4 vCPUs (AMD EPYC).", "r²SCAN single point with band energies (5 atoms, 512 k-points, bands at 210 k-points): 19 s on 4 vCPUs (AMD EPYC).", "Together these used 6.1 vCPU-minutes."]}}